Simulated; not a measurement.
{"material": "Si₀.₈₇₅Sn₀.₁₂₅/Si₀.₈₇₅Ge₀.₁₂₅ on Si(001)", "family": "junctions of silicon, germanium and tin", "design": {"substrate": "Si", "face": "001", "first": "Si0.875Sn0.125", "second": "Si0.875Ge0.125"}, "junction": "Si₀.₈₇₅Sn₀.₁₂₅/Si₀.₈₇₅Ge₀.₁₂₅ on Si(001)", "substrate": "Si", "face": "001", "method": "VASP. Each layer is strained to the substrate's lattice and relaxed in r²SCAN+rVV10. Its band edges are HSE06's, plus the shift that spin–orbit coupling gives the valence edge in r²SCAN. A superlattice of the two, relaxed in r²SCAN, lines them up. An alloy's conduction edge is the centre of its lowest unfolded valley. Its valence edge comes from the centre of its cell's three top levels, split again by the standard three-band formula, with its parents' calculated splitting under this strain and the cell's own strength of spin–orbit coupling.", "check_against_measurements": {"summary": "Against 19 measured junctions on (001), the barrier for holes missed by 0.10 eV on average, which passed narrowly. Most were measured by only one laboratory each, 17 have pure silicon as one side, and only three differ in tin, by up to 10%. The four barriers for electrons all join silicon to alloys with at most 35% germanium, so those in germanium-rich or tin alloys are unchecked, as are junctions of germanium with its tin alloys, the (110) face and the gaps.", "properties": {"barrier for holes": {"bar": "met", "least_change_taken_as_resolved": "0.2 eV"}, "barrier for electrons": {"bar": "missed, with only four measured junctions against the six needed, though those were 0.05 eV off on average", "least_change_taken_as_resolved": "0.2 eV"}}}, "limits": "The atoms are at rest and the interfaces abrupt. Each layer is taken as coherent and uniform, whether or not it could be grown so. This method's gaps are mostly too small, by up to about 0.3 eV in cubic III–V compounds, 0.5 in cubic II–VI ones and 0.9 in ZnO, so it can close a narrow gap that is really open. Against the centre of the top levels in cells of 256 atoms, in r²SCAN without spin–orbit coupling, an alloy's valence edge was mostly within 0.04 eV, but up to 0.12 too low in alloys of very unlike anions, whose highest, partly localised level lay up to 0.18 above it. The small cell also mixes the valleys, so the conduction edge can lie 0.3 eV above the cell's lowest level, and is then uncertain by about 0.1.", "definition": "A barrier is the step in energy that a carrier meets in passing from the first layer into the second, as the mean of the superlattice's two interfaces. For electrons it is the second layer's conduction edge less the first's, and for holes the first layer's valence edge less the second's.", "barriers_eV": {"HSE06": {"electrons": 0.066, "holes": 0.319}, "HSE06 with spin–orbit coupling": {"electrons": 0.066, "holes": 0.357}}, "alignment_as_calculated": "of type I, with both carriers in the first layer, though its smaller barrier is near enough to zero for the method's error to change the type", "first_layer": {"material": "Si0.875Sn0.125", "cell": "one special quasirandom structure of 32 atoms", "unstrained_a_by_Vegards_law_A": 5.569, "mean_strain_in_plane_percent": -2.46, "strain_along_growth_axis_percent": 1.78, "mean_tensile_stress_in_plane_GPa": -4.2, "mean_bond_lengths_A": {"Si–Si": 2.349, "Si–Sn": 2.513, "Sn–Sn": 2.675}, "band_gap_eV": {"HSE06": 0.666, "HSE06 with spin–orbit coupling": 0.6}, "HSE06_valleys_above_conduction_edge_eV": {"Δ": [0.0, 0.0, 0.3], "X": [0.06, 0.08, 0.33], "L": [0.98, 0.96, 0.97, 0.95], "Γ": [1.91]}, "splitting_of_top_two_valence_bands_from_its_parents_under_this_strain_eV": 0.103, "small_cells_own_highest_level_above_the_valence_edge_eV": 0.074, "structure_before_relaxing": {"cell_A": [[7.682, 0.0, 0.0], [0.0, 7.682, 0.0], [0.0, 0.0, 11.402]], "symbols": ["Si", "Si", "Si", "Si", "Si", "Si", "Si", "Si", "Si", "Si", "Si", "Si", "Si", "Si", "Si", "Si", "Si", "Si", "Si", "Sn", "Si", "Sn", "Si", "Sn", "Si", "Si", "Si", "Si", "Si", "Si", "Sn", "Si"], "positions_A": [[0.0, 0.0, 0.713], [1.92, 0.0, 2.138], [1.92, 1.92, 3.563], [0.0, 1.92, 4.988], [0.0, 0.0, 6.414], [1.92, 0.0, 7.839], [1.92, 1.92, 9.264], [0.0, 1.92, 10.689], [0.0, 3.841, 0.713], [1.92, 3.841, 2.138], [1.92, 5.762, 3.563], [0.0, 5.762, 4.988], [0.0, 3.841, 6.414], [1.92, 3.841, 7.839], [1.92, 5.762, 9.264], [0.0, 5.762, 10.689], [3.841, 0.0, 0.713], [5.762, 0.0, 2.138], [5.762, 1.92, 3.563], [3.841, 1.92, 4.988], [3.841, 0.0, 6.414], [5.762, 0.0, 7.839], [5.762, 1.92, 9.264], [3.841, 1.92, 10.689], [3.841, 3.841, 0.713], [5.762, 3.841, 2.138], [5.762, 5.762, 3.563], [3.841, 5.762, 4.988], [3.841, 3.841, 6.414], [5.762, 3.841, 7.839], [5.762, 5.762, 9.264], [3.841, 5.762, 10.689]]}, "structure_after_relaxing": {"cell_A": [[7.682, 0.0, 0.0], [0.0, 7.682, 0.0], [0.0, 0.0, 11.337]], "symbols": ["Si", "Si", "Si", "Si", "Si", "Si", "Si", "Si", "Si", "Si", "Si", "Si", "Si", "Si", "Si", "Si", "Si", "Si", "Si", "Sn", "Si", "Sn", "Si", "Sn", "Si", "Si", "Si", "Si", "Si", "Si", "Sn", "Si"], "positions_A": [[0.022, 0.008, 0.709], [1.881, -0.017, 2.157], [1.805, 1.936, 3.423], [0.037, 1.94, 4.902], [0.134, -0.009, 6.211], [1.866, -0.045, 7.789], [1.812, 1.916, 9.1], [0.033, 1.945, 10.637], [0.04, 3.846, 0.728], [1.882, 3.853, 2.15], [1.901, 5.735, 3.541], [0.022, 5.739, 4.922], [0.03, 3.849, 6.32], [1.886, 3.876, 7.799], [1.89, 5.758, 9.248], [0.132, 5.757, 10.758], [3.821, -0.079, 0.844], [5.802, -0.039, 2.128], [5.877, 1.918, 3.444], [3.81, 1.935, 4.911], [3.69, -0.117, 6.35], [5.795, 0.062, 7.685], [5.891, 2.046, 9.193], [3.829, 1.938, 10.638], [3.808, 3.926, 0.863], [5.803, 3.876, 2.128], [5.782, 5.758, 3.57], [3.819, 5.726, 4.937], [3.827, 3.931, 6.459], [5.81, 3.798, 7.696], [5.758, 5.665, 9.367], [3.687, 5.753, 10.778]]}}, "second_layer": {"material": "Si0.875Ge0.125", "cell": "one special quasirandom structure of 32 atoms", "unstrained_a_by_Vegards_law_A": 5.459, "mean_strain_in_plane_percent": -0.49, "strain_along_growth_axis_percent": 0.29, "mean_tensile_stress_in_plane_GPa": -0.7, "mean_bond_lengths_A": {"Ge–Ge": 2.422, "Si–Ge": 2.383, "Si–Si": 2.35}, "band_gap_eV": {"HSE06": 1.05, "HSE06 with spin–orbit coupling": 1.022}, "HSE06_valleys_above_conduction_edge_eV": {"Δ": [0.0, 0.0, 0.07], "X": [0.08, 0.12, 0.16], "L": [0.98, 0.98, 0.99, 0.98], "Γ": [2.13]}, "splitting_of_top_two_valence_bands_from_its_parents_under_this_strain_eV": 0.032, "small_cells_own_highest_level_above_the_valence_edge_eV": -0.001, "structure_before_relaxing": {"cell_A": [[7.682, 0.0, 0.0], [0.0, 7.682, 0.0], [0.0, 0.0, 10.969]], "symbols": ["Si", "Si", "Si", "Si", "Si", "Si", "Si", "Si", "Si", "Si", "Si", "Si", "Si", "Si", "Si", "Si", "Si", "Si", "Si", "Ge", "Si", "Ge", "Si", "Ge", "Si", "Si", "Si", "Si", "Si", "Si", "Ge", "Si"], "positions_A": [[0.0, 0.0, 0.686], [1.92, 0.0, 2.057], [1.92, 1.92, 3.428], [0.0, 1.92, 4.799], [0.0, 0.0, 6.17], [1.92, 0.0, 7.541], [1.92, 1.92, 8.912], [0.0, 1.92, 10.283], [0.0, 3.841, 0.686], [1.92, 3.841, 2.057], [1.92, 5.762, 3.428], [0.0, 5.762, 4.799], [0.0, 3.841, 6.17], [1.92, 3.841, 7.541], [1.92, 5.762, 8.912], [0.0, 5.762, 10.283], [3.841, 0.0, 0.686], [5.762, 0.0, 2.057], [5.762, 1.92, 3.428], [3.841, 1.92, 4.799], [3.841, 0.0, 6.17], [5.762, 0.0, 7.541], [5.762, 1.92, 8.912], [3.841, 1.92, 10.283], [3.841, 3.841, 0.686], [5.762, 3.841, 2.057], [5.762, 5.762, 3.428], [3.841, 5.762, 4.799], [3.841, 3.841, 6.17], [5.762, 3.841, 7.541], [5.762, 5.762, 8.912], [3.841, 5.762, 10.283]]}, "structure_after_relaxing": {"cell_A": [[7.682, 0.0, 0.0], [0.0, 7.682, 0.0], [0.0, 0.0, 10.95]], "symbols": ["Si", "Si", "Si", "Si", "Si", "Si", "Si", "Si", "Si", "Si", "Si", "Si", "Si", "Si", "Si", "Si", "Si", "Si", "Si", "Ge", "Si", "Ge", "Si", "Ge", "Si", "Si", "Si", "Si", "Si", "Si", "Ge", "Si"], "positions_A": [[0.004, 0.0, 0.683], [1.913, -0.003, 2.058], [1.897, 1.924, 3.397], [0.007, 1.924, 4.779], [0.028, -0.001, 6.129], [1.913, -0.007, 7.528], [1.898, 1.921, 8.876], [0.005, 1.925, 10.267], [0.007, 3.842, 0.688], [1.913, 3.845, 2.058], [1.916, 5.758, 3.423], [0.004, 5.758, 4.786], [0.004, 3.841, 6.149], [1.914, 3.848, 7.529], [1.916, 5.761, 8.902], [0.027, 5.759, 10.289], [3.837, -0.019, 0.709], [5.769, -0.007, 2.053], [5.785, 1.92, 3.401], [3.834, 1.923, 4.78], [3.813, -0.021, 6.154], [5.768, 0.017, 7.506], [5.785, 1.944, 8.895], [3.838, 1.925, 10.269], [3.834, 3.861, 0.714], [5.769, 3.849, 2.053], [5.765, 5.762, 3.428], [3.837, 5.757, 4.787], [3.837, 3.86, 6.175], [5.769, 3.824, 7.508], [5.764, 5.736, 8.924], [3.813, 5.759, 10.292]]}}, "superlattice_before_relaxing": {"cell_A": [[7.682, 0.0, 0.0], [0.0, 7.682, 0.0], [0.0, 0.0, 33.429]], "symbols": ["Si", "Si", "Si", "Si", "Si", "Si", "Si", "Si", "Si", "Si", "Si", "Si", "Si", "Si", "Si", "Si", "Si", "Si", "Si", "Sn", "Si", "Sn", "Si", "Sn", "Si", "Si", "Si", "Si", "Si", "Si", "Sn", "Si", "Si", "Si", "Si", "Si", "Si", "Si", "Si", "Si", "Si", "Si", "Si", "Sn", "Si", "Si", "Si", "Si", "Si", "Si", "Si", "Si", "Si", "Si", "Si", "Si", "Si", "Si", "Si", "Si", "Si", "Si", "Si", "Si", "Si", "Si", "Si", "Ge", "Si", "Ge", "Si", "Ge", "Si", "Si", "Si", "Si", "Si", "Si", "Ge", "Si", "Si", "Si", "Si", "Si", "Si", "Si", "Si", "Si", "Si", "Si", "Si", "Ge", "Si", "Si", "Si", "Si"], "positions_A": [[0.022, 0.008, 0.709], [1.881, 7.665, 2.157], [1.805, 1.936, 3.423], [0.037, 1.94, 4.902], [0.134, 7.673, 6.211], [1.866, 7.637, 7.789], [1.812, 1.916, 9.1], [0.033, 1.945, 10.637], [0.04, 3.846, 0.728], [1.882, 3.853, 2.15], [1.901, 5.735, 3.541], [0.022, 5.739, 4.922], [0.03, 3.849, 6.32], [1.886, 3.876, 7.799], [1.89, 5.758, 9.248], [0.132, 5.757, 10.758], [3.821, 7.603, 0.844], [5.802, 7.643, 2.128], [5.877, 1.918, 3.444], [3.81, 1.935, 4.911], [3.69, 7.565, 6.35], [5.795, 0.062, 7.685], [5.891, 2.046, 9.193], [3.829, 1.938, 10.638], [3.808, 3.926, 0.863], [5.803, 3.876, 2.128], [5.782, 5.758, 3.57], [3.819, 5.726, 4.937], [3.827, 3.931, 6.459], [5.81, 3.798, 7.696], [5.758, 5.665, 9.367], [3.687, 5.753, 10.778], [0.022, 0.008, 12.046], [1.881, 7.665, 13.494], [1.805, 1.936, 14.76], [0.037, 1.94, 16.239], [0.04, 3.846, 12.064], [1.882, 3.853, 13.487], [1.901, 5.735, 14.877], [0.022, 5.739, 16.259], [3.821, 7.603, 12.181], [5.802, 7.643, 13.465], [5.877, 1.918, 14.781], [3.81, 1.935, 16.248], [3.808, 3.926, 12.2], [5.803, 3.876, 13.464], [5.782, 5.758, 14.907], [3.819, 5.726, 16.273], [0.004, 0.0, 17.688], [1.913, 7.679, 19.063], [1.897, 1.924, 20.402], [0.007, 1.924, 21.784], [0.028, 7.681, 23.134], [1.913, 7.675, 24.533], [1.898, 1.921, 25.881], [0.005, 1.925, 27.272], [0.007, 3.842, 17.693], [1.913, 3.845, 19.063], [1.916, 5.758, 20.428], [0.004, 5.758, 21.791], [0.004, 3.841, 23.154], [1.914, 3.848, 24.534], [1.916, 5.761, 25.907], [0.027, 5.759, 27.294], [3.837, 7.663, 17.714], [5.769, 7.675, 19.058], [5.785, 1.92, 20.406], [3.834, 1.923, 21.785], [3.813, 7.661, 23.159], [5.768, 0.017, 24.511], [5.785, 1.944, 25.9], [3.838, 1.925, 27.274], [3.834, 3.861, 17.719], [5.769, 3.849, 19.058], [5.765, 5.762, 20.433], [3.837, 5.757, 21.792], [3.837, 3.86, 23.18], [5.769, 3.824, 24.513], [5.764, 5.736, 25.929], [3.813, 5.759, 27.296], [0.004, 0.0, 28.637], [1.913, 7.679, 30.012], [1.897, 1.924, 31.351], [0.007, 1.924, 32.734], [0.007, 3.842, 28.642], [1.913, 3.845, 30.013], [1.916, 5.758, 31.378], [0.004, 5.758, 32.74], [3.837, 7.663, 28.664], [5.769, 7.675, 30.007], [5.785, 1.92, 31.356], [3.834, 1.923, 32.734], [3.834, 3.861, 28.669], [5.769, 3.849, 30.008], [5.765, 5.762, 31.383], [3.837, 5.757, 32.742]]}, "superlattice_after_relaxing": {"cell_A": [[7.682, 0.0, 0.0], [0.0, 7.682, 0.0], [0.0, 0.0, 33.429]], "symbols": ["Si", "Si", "Si", "Si", "Si", "Si", "Si", "Si", "Si", "Si", "Si", "Si", "Si", "Si", "Si", "Si", "Si", "Si", "Si", "Sn", "Si", "Sn", "Si", "Sn", "Si", "Si", "Si", "Si", "Si", "Si", "Sn", "Si", "Si", "Si", "Si", "Si", "Si", "Si", "Si", "Si", "Si", "Si", "Si", "Sn", "Si", "Si", "Si", "Si", "Si", "Si", "Si", "Si", "Si", "Si", "Si", "Si", "Si", "Si", "Si", "Si", "Si", "Si", "Si", "Si", "Si", "Si", "Si", "Ge", "Si", "Ge", "Si", "Ge", "Si", "Si", "Si", "Si", "Si", "Si", "Ge", "Si", "Si", "Si", "Si", "Si", "Si", "Si", "Si", "Si", "Si", "Si", "Si", "Ge", "Si", "Si", "Si", "Si"], "positions_A": [[-0.007, -0.041, 0.72], [1.903, 7.638, 2.098], [1.807, 1.946, 3.332], [0.064, 1.942, 4.864], [0.147, 7.667, 6.172], [1.866, 7.635, 7.77], [1.811, 1.917, 9.08], [0.039, 1.953, 10.624], [-0.02, 3.872, 0.694], [1.902, 3.873, 2.035], [1.93, 5.719, 3.49], [0.033, 5.732, 4.869], [0.04, 3.851, 6.288], [1.885, 3.878, 7.781], [1.891, 5.758, 9.231], [0.142, 5.754, 10.751], [3.855, 7.651, 0.776], [5.788, 7.65, 2.134], [5.882, 1.915, 3.449], [3.789, 1.938, 4.874], [3.686, 7.571, 6.326], [5.802, 0.064, 7.658], [5.894, 2.049, 9.178], [3.824, 1.946, 10.626], [3.865, 3.864, 0.751], [5.787, 3.86, 2.126], [5.76, 5.753, 3.552], [3.816, 5.719, 4.928], [3.825, 3.923, 6.442], [5.816, 3.797, 7.672], [5.758, 5.664, 9.357], [3.678, 5.749, 10.773], [0.027, 0.015, 12.028], [1.874, 7.683, 13.495], [1.802, 1.912, 14.835], [-0.03, 1.918, 16.259], [0.058, 3.847, 12.071], [1.875, 3.851, 13.552], [1.889, 5.779, 14.909], [-0.012, 5.771, 16.283], [3.81, 7.607, 12.168], [5.802, 7.647, 13.432], [5.873, 1.923, 14.735], [3.865, 1.917, 16.27], [3.784, 3.927, 12.211], [5.802, 3.886, 13.438], [5.79, 5.768, 14.875], [3.848, 5.772, 16.251], [-0.018, -0.0, 17.649], [1.893, 7.657, 19.044], [1.898, 1.929, 20.364], [0.011, 1.926, 21.769], [0.031, 7.692, 23.147], [1.916, 7.678, 24.549], [1.9, 1.921, 25.903], [0.008, 1.924, 27.3], [-0.016, 3.847, 17.636], [1.894, 3.868, 19.028], [1.889, 5.755, 20.435], [0.007, 5.756, 21.831], [0.007, 3.829, 23.171], [1.916, 3.843, 24.55], [1.917, 5.759, 25.927], [0.032, 5.755, 27.325], [3.851, 7.561, 17.751], [5.783, 7.654, 19.072], [5.781, 1.924, 20.393], [3.827, 1.926, 21.775], [3.809, 7.662, 23.16], [5.765, 0.02, 24.525], [5.784, 1.944, 25.925], [3.835, 1.924, 27.301], [3.85, 3.967, 17.736], [5.783, 3.872, 19.061], [5.789, 5.76, 20.464], [3.831, 5.755, 21.787], [3.834, 3.859, 23.183], [5.766, 3.819, 24.528], [5.765, 5.733, 25.951], [3.81, 5.755, 27.327], [0.009, 0.0, 28.67], [1.917, 7.682, 30.057], [1.898, 1.913, 31.428], [-0.01, 1.909, 32.805], [0.014, 3.838, 28.684], [1.918, 3.835, 30.072], [1.928, 5.763, 31.426], [-0.012, 5.764, 32.748], [3.834, 7.665, 28.692], [5.766, 7.677, 30.03], [5.788, 1.911, 31.397], [3.855, 1.91, 32.805], [3.829, 3.854, 28.706], [5.767, 3.84, 30.042], [5.757, 5.765, 31.398], [3.856, 5.764, 32.796]]}, "run_times": ["r²SCAN+rVV10 relaxation of a strained layer in VASP, 2 runs (32 atoms): 632 to 1,501 s each on 16 vCPUs (AMD EPYC, Intel Xeon).", "r²SCAN and HSE06 levels of a strained layer in VASP, 2 runs (32 atoms): 790 to 923 s each on 16 vCPUs (AMD EPYC).", "r²SCAN levels of a strained layer, without and with spin–orbit coupling, in VASP, 2 runs (32 atoms): 375 to 376 s each on 16 vCPUs (AMD EPYC, Intel Xeon).", "r²SCAN relaxation of the superlattice in VASP (96 atoms): 898 s on 60 vCPUs (AMD EPYC)."]}